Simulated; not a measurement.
{"formula": "AgSnAsTe3", "space_group": "P2_1/m", "property": "Seebeck coefficient against doping and temperature", "of": {"carriers": "electrons"}, "method": {"name": "Boltzmann equation at a constant relaxation time, on r²SCAN's bands with spin–orbit coupling and without rVV10", "program": "The DFT code and BoltzTraP2 26.3.1", "known_error": "In our tests on 18 doped crystals with gaps under 1 eV in r²SCAN, it missed 76 measured coefficients by 24 μV/K in the median, and nine in ten by under 100. Our checks add no k-points between the lines that a note describes, so a value can occasionally be off by several times what they show, above all where many bands cross near an edge, as in a supercell."}, "notes": ["The undoped values hang on the gap, and the coefficient above all on the assumption that electrons and holes have the same relaxation time. At 300 K they hold only for a perfect crystal, since a real one's defects can outnumber so few carriers.", "Each mass is that of one parabolic band with as many electrons and the same conductivity or Seebeck coefficient. Those are of the electrons alone, and count the undoped crystal's own among them.", "The values without an axis are for grains of all orientations side by side. In so low a symmetry the axes are the conductivity's principal ones, which are found anew at each doping and temperature.", "While one sign of carrier conducts, the coefficient depends on how the relaxation time changes with energy, and not on its length. The second set of values has scattering in proportion to the density of states, which in doped crystals missed measurements by more, nearly always falling short, and sometimes had the wrong sign.", "The highest power factor is sought among the dopings of 10¹⁷ to 10²¹ per cm³ that give the coefficient the carriers' own sign, and leave the Fermi level within 0.5 eV of the gap.", "Doping only moves the Fermi level in the static crystal's bands, which is crude at 10²¹ per cm³. Phonon drag and polarons are left out, and whether the crystal can be so doped or so heated isn't calculated.", "The remaining notes are on the crystal's structure and ground state.", "r²SCAN+rVV10 puts Cu's and Ag's filled d levels too high, so such a compound's gap is typically 0.6 to 1.1 eV too narrow, and can close."], "caution": "Some of these results are doubtful; see the notes after them.", "structure": {"cell": {"a": 8.567, "b": 4.177, "c": 9.691, "beta": 102.17}, "sites": [["Ag", "2e", 0.07, 0.25, 0.0906], ["Sn", "2e", 0.2111, 0.25, 0.7796], ["As", "2e", 0.6828, 0.25, 0.6139], ["Te", "2e", 0.1002, 0.25, 0.3812], ["Te", "2e", 0.5656, 0.25, 0.338], ["Te", "2e", 0.7236, 0.25, 0.9823]], "relaxed_in": "r²SCAN+rVV10", "starting_structure": "a calculated one from the Alexandria database"}, "values": {"net_doping_per_cm3": [1e+18, 1e+19, 1e+20, 1e+21], "seebeck_coefficient_microvolt_per_K": {"300 K": [-522, -326, -145, -37], "600 K": [-137, -326, -223, -79], "900 K": [-97, -140, -244, -114]}, "seebeck_coefficient_with_scattering_by_density_of_states_microvolt_per_K": {"300 K": [-468, -275, -106, -4], "600 K": [-184, -300, -173, -26], "900 K": [-134, -161, -196, -55]}, "seebeck_coefficient_by_axis_microvolt_per_K": {"best conducting": {"300 K": [-521, -325, -142, -29], "600 K": [74, -365, -214, -70], "900 K": [41, null, -249, -106]}, "second": {"300 K": [-520, -327, -148, -49], "600 K": [-309, -248, -241, -94], "900 K": [-221, null, -235, -129]}, "third": {"300 K": [-526, -330, -146, -35], "600 K": [-257, -358, -220, -69], "900 K": [-191, -219, -250, -100]}}, "conductivity_over_relaxation_time_1e18_per_ohm_m_s": {"300 K": [0.093, 0.92, 8.3, 54], "600 K": [0.52, 0.92, 7.1, 51], "900 K": [2.7, 2.9, 6.7, 47]}, "conductivity_over_relaxation_time_by_axis_1e18_per_ohm_m_s": {"best conducting": {"300 K": [0.16, 1.5, 14, 74], "600 K": [0.67, 1.4, 11, 71], "900 K": [3.7, 3.7, 9.9, 66]}, "second": {"300 K": [0.076, 0.75, 6.7, 61], "600 K": [0.66, 0.88, 6.3, 57], "900 K": [3.3, 3.7, 6.7, 54]}, "third": {"300 K": [0.047, 0.47, 4.3, 27], "600 K": [0.23, 0.45, 3.6, 25], "900 K": [1.1, 1.2, 3.3, 22]}}, "undoped_seebeck_coefficient_microvolt_per_K": {"300 K": -66, "600 K": -89, "900 K": -92}, "undoped_seebeck_coefficient_with_scattering_by_density_of_states_microvolt_per_K": {"300 K": -80, "600 K": -150, "900 K": -131}, "undoped_seebeck_coefficient_by_axis_microvolt_per_K": {"best conducting": {"300 K": 320, "600 K": 124, "900 K": 47}, "second": {"300 K": -452, "600 K": -283, "900 K": -218}, "third": {"300 K": -293, "600 K": -222, "900 K": -188}}, "undoped_conductivity_over_relaxation_time_1e18_per_ohm_m_s": {"300 K": 0.0052, "600 K": 0.5, "900 K": 2.7}, "undoped_conductivity_over_relaxation_time_by_axis_1e18_per_ohm_m_s": {"best conducting": {"300 K": 0.0074, "600 K": 0.69, "900 K": 3.7}, "second": {"300 K": 0.0061, "600 K": 0.61, "900 K": 3.3}, "third": {"300 K": 0.0021, "600 K": 0.21, "900 K": 1.1}}, "undoped_carriers_of_each_sign_per_cm3": {"300 K": 3.1e+16, "600 K": 4.1e+18, "900 K": 2.7e+19}, "fermi_level_above_the_conduction_band_bottom_eV": {"300 K": [-0.09, -0.03, 0.04, 0.23], "600 K": [-0.17, -0.12, 0.0, 0.22], "900 K": [-0.17, -0.15, -0.05, 0.19]}, "conductivity_mass_in_electron_masses": {"300 K": [0.3, 0.31, 0.34, 0.52], "600 K": [0.38, 0.38, 0.4, 0.55], "900 K": [0.45, 0.45, 0.47, 0.6]}, "seebeck_mass_in_electron_masses": {"300 K": [1.3, 1.3, 1.2, 1.3], "600 K": [1.3, 1.3, 1.3, 1.4], "900 K": [1.3, 1.3, 1.3, 1.4]}, "highest_power_factor_over_relaxation_time_1e10_W_per_m_K2_s": {"300 K": 17, "600 K": 40, "900 K": 64}, "doping_at_that_power_factor_per_cm3": {"300 K": 8e+19, "600 K": 3e+20, "900 K": 5e+20}, "seebeck_coefficient_at_that_power_factor_microvolt_per_K": {"300 K": -158, "600 K": -153, "900 K": -150}, "gap_of_these_bands_eV": 0.37}, "ground_state": {"method": "r²SCAN+rVV10", "program": "dft", "energy_above_hull_meV_per_atom": 70, "magnetic_order": "none"}, "notes_on_the_results": {"notes": ["The undoped crystal's own electrons and holes change the coefficient by 10 μV/K or more up to 10¹⁹ per cm³ at 600 K and up to 10²⁰ at 900 K, and the second set's often at heavier doping and lower temperature too. Those values hang on the gap, and on giving electrons and holes the same relaxation time. r²SCAN usually makes a gap too narrow. HSE06 gives these bands a gap of 0.53 eV.", "The bands have a gap of 0.37 eV, against a gap of 0.44 eV without spin–orbit coupling.", "Within 0.3 eV of their bottom, the conduction bands have minima at a point near k = (0.23, 0.38, 0.35) (4 valleys), at a point near k = (0.02, 0.43, −0.17) (2 valleys, 0.01 eV higher), at a point near k = (0.04, 0.5, 0.23) (2 valleys, 0.12 eV higher), at the zone-boundary point k = (0, 0, 0.5) (one valley, 0.14 eV higher) and further off at other points. Here k is in the reciprocal axes of the conventional cell. Valleys with a barrier of under 15 meV between them count as one. Where two bands cross, the interpolation can make the crossing look like a valley.", "The sums count the calculated bands' states within 1.2 eV of the band edges, with BoltzTraP2's limit on the Fermi function's argument (fd._FD_XMAX) set to 60. For the second set, our script finds the mean squared velocity at each energy in bins of 0.005 meV, on up to eight randomly shifted k-meshes.", "BoltzTraP2 interpolated the bands from 3,782 k-points that symmetry leaves distinct, and misses further points near the edges by about 1 meV. The crystal's lattice planes lie up to 9.5 Å apart, so each k-point near a band edge was put on a line of 16 across the zone, at right angles to those planes. As a check, the sums were repeated with lines of half as many, and with a Fourier series that is smoother from one line to the next, each time with other random shifts. That changes the given tables of Seebeck coefficients and conductivities by 2% or less, with a coefficient's size taken as at least 86 μV/K and at most 500. Any that it changes by over 5%, or doesn't give, is null, as is an axis's coefficient wherever its conductivity is. So is any mass or power factor that rests on one, or itself changes by over 10%, or whose best doping isn't settled."]}, "run_times": {"this_property": ["r²SCAN single point, 2 runs (12 atoms): 14 s (30 k-points) and 24 s (120 k-points) on 4 vCPUs (AMD EPYC).", "r²SCAN single point with band energies, 4 runs (12 atoms, 72 k-points): from 13 s (bands at 63 k-points) to 19 s (bands at 137 k-points) on 16 vCPUs (AMD EPYC), summing to 58 s.", "r²SCAN+SOC single point with band energies, 7 runs (12 atoms, 60 k-points): from 38 s (bands at 39 k-points) to 3.0 min (bands at 135 k-points) on 16 vCPUs (Intel Xeon), summing to 11 min.", "r²SCAN+SOC single point with band energies, 15 runs (12 atoms, 60 k-points): from 99 s to 11 min (both of those: bands at 201 k-points) on 16 vCPUs (Intel Xeon), summing to 53 min.", "BoltzTraP2, band interpolation and Boltzmann transport, 2 runs (12 atoms, 11 bands): 2.2 min (2,693 irreducible k-points) and 3.2 min (3,782 irreducible k-points) on 16 vCPUs (AMD EPYC).", "BoltzTraP2, band interpolation and Boltzmann transport (12 atoms, 11 bands, 3,782 irreducible k-points): 2.5 min on 4 vCPUs (AMD EPYC).", "BoltzTraP2, band interpolation and search for valleys (12 atoms, 11 bands, 774 irreducible k-points): 18 s on 4 vCPUs (Intel Xeon).", "Together these used 19 vCPU-hours."]}}